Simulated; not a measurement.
{"formula": "Tb3WO6(BO3)", "space_group": "P6_3", "property": "point defect", "of": {"defect": "O vacancy", "site": ["O", "6c", 0.1977, 0.7315, 0.6653]}, "method": {"name": "r²SCAN supercell at one k-point, searched from several starting structures in PBEsol, corrected for its size, and set against HSE06's band edges", "program": "VASP 6.6.1, with our DFT code for the band edges and the permittivity, and pydefect 0.10.1 for the correction", "known_error": "Seven anion vacancies' levels were 0.6 eV from measured ones on average; formation energies were 0.5 eV off for Schottky and Frenkel pairs, nearly all in halides, and a like calculation of neutral oxygen vacancies was 0.8 eV off."}, "notes": ["In such a compound of W, HSE06's gap may be too wide as well as too narrow, and the levels' depths err with it. The edges' error also passes into the formation energies of charged states, and of those with a shallow or localised carrier.", "The remaining notes are on the crystal's structure and ground state.", "Tb is calculated as trivalent, with its 4f electrons held in the core, so their moment and levels are left out. Its PAW file is pslibrary's, regenerated with an added f projector that was set by agreement with VASP.", "Tb's filled 4f level can really lie above the anions' bands, and narrow the gap greatly.", "The gap in r²SCAN is usually too narrow, unless a real 4f level lies inside it.", "The ground state's values with spin–orbit coupling are our DFT code's without it, plus the changes that VASP finds in r²SCAN, since our DFT code can't add it with our PAW files that hold 4f electrons in the core."], "caution": "Some of these results are doubtful; see the notes after them.", "structure": {"cell": {"a": 8.478, "c": 5.363}, "sites": [["Tb", "6c", 0.0833, 0.358, 0], ["W", "2b", "1/3", "2/3", 0.458], ["B", "2a", 0, 0, 0.3368], ["O", "6c", 0.0523, 0.181, 0.3462], ["O", "6c", 0.1337, 0.619, 0.2245], ["O", "6c", 0.1977, 0.7315, 0.6653]], "relaxed_in": "r²SCAN", "starting_structure": "a calculated one from the Materials Project"}, "values": {"host_band_gap_eV": 4.86, "stable_charges": [2, 1, 0], "further_charges_may_be_stable": true, "transition_levels": [{"charges": "+2/+1", "above_valence_band_eV": 3.52, "below_conduction_band_eV": 1.35}, {"charges": "+1/0", "above_valence_band_eV": 3.77, "below_conduction_band_eV": 1.09}], "formation_energy_with_fermi_level_at_valence_band_top_eV": {"+2": -5.57, "+1": -2.05, "0": 1.72}, "formation_energy_with_fermi_level_in_mid_gap_eV": -0.71, "growth_for_these_energies": {"favours_the_defect": "most", "chemical_potentials_from_elements_at_0_K_eV": {"O": -3.5}, "in_equilibrium_with": ["elemental W", "solid Tb₂WO₆ from the Materials Project", "solid Tb₆WO₁₂ (structure by analogy)"]}, "opposite_growth": {"chemical_potentials_from_elements_at_0_K_eV": {"O": -1.1}, "in_equilibrium_with": ["O₂ gas at 1000 K and 1 bar"], "adds_to_formation_energy_eV": 2.4}, "unpaired_electrons": {"+2": 0, "+1": 1, "0": 0}, "capture_of_a_carrier": {"charge_before": 1, "captures": "hole", "zero_phonon_line_eV": 3.52, "relaxation_energy_eV": 1.48, "mean_phonon_energy_meV": 55, "huang_rhys_factor": 26.8, "classical_barrier_to_nonradiative_capture_eV": 0.7, "emission_peak_if_radiative_eV": 2.03, "emission_width_at_300_K_eV": 0.76}}, "ground_state": {"method": "r²SCAN", "program": "our DFT code", "energy_above_hull_meV_per_atom": 3, "magnetic_order_without_4f_moments": "none"}, "notes_on_the_results": {"notes": ["Charges from +2 to 0 were calculated, in a supercell of 84 atoms whose images lie 10.0 Å apart. There, at one mean-value k-point, away from Γ, VASP relaxed eight defect structures with PBEsol, and then, with r²SCAN, the best at each charge that the defect held. A relaxation stops, often at its first step in the second functional, once it is predicted to gain under 4 meV more in the first or 8 meV in the second, and that gain is counted. One that runs out of steps may have up to 50 meV left. The size correction (after Kumagai and Oba) uses a static permittivity of 14.2 to 15.8 by axis. Of three sites it is on the one that is lowest at a charge of +2, by 0.59 and 1.41 eV in PBEsol. Its other charges were started only there, and on another site its levels may differ.", "Aligned by the mean electrostatic potential, HSE06's valence-band top lies 0.74 eV below r²SCAN's, and its conduction-band bottom 0.40 eV above r²SCAN's, whose gap is 3.72 eV with the supercell's settings. These values leave out spin–orbit coupling, which narrows the ground state's gap by 0.06 eV. The 4f electrons of Tb are held in the core, so any band edge, level or trapping that they would bring is left out. Unless it is said below, a deep level stays put while those edges move, so its depth changes by that edge's shift.", "At a charge of +2, its nearest W (at first 1.87 Å away) moves about 0.3 Å outwards, and its nearest Tb (at first 2.26 Å away) moves about 0.1 Å outwards. At a charge of +1, with one unpaired electron and 69% of the atoms' spin on one W, its nearest W (at first 1.87 Å away) moves about 0.15 Å outwards, and its nearest Tb (at first 2.26 Å away) moves about 0.05 Å outwards. At a charge of 0, its nearest W (at first 1.87 Å away) moves by under 0.05 Å on average, and its nearest Tb (at first 2.26 Å away) moves about 0.05 Å inwards.", "The competing phases have Tb only as trivalent, so a real phase with another valence could raise the defect's least cost. These energies put the crystal 3 meV per atom above its competing phases of other formulas, which is within the functional's error, so it is taken as level with them, which narrows the chemical potentials' range or fixes them.", "At a charge of +1 the defect can capture a hole from the valence-band top, which frees 3.52 eV. The atoms then move, by 4.3 amu^½ Å in mass-weighted distance, and give 1.48 eV to phonons, so the emission peaks at 2.03 eV. Of that relaxation, 0.34 eV is the correction for the cell's size, mostly for the ions' polarisation beyond it. The motion and its forces are only those within the cell. By the forces that set off that motion, the phonons' mean energy is 55 meV, and so the Huang–Rhys factor is 27. That makes the band 0.67 eV wide at half its height in the cold, and 0.76 eV at 300 K. The two states' parabolas cross 0.70 eV up, which is the classical barrier to capture without light. Any error in HSE06's gap passes into these energies. Stiff modes rule the phonons' mean energy, so the Huang–Rhys factor is a lower bound. The hole is taken from its band's edge, though by this method it first traps itself in this crystal, by 0.75 eV, which would lower the zero-phonon line by as much. In our tests in GaN, this method's emission peaks were 0.15 to 0.9 eV too low.", "No run was made at a negative charge, since the search stops where PBEsol shows no level of the defect's own for more electrons, so such a state isn't ruled out.", "O₂ is taken as no richer than at 1000 K and 1 bar, and all else is at 0 K. With the Fermi level less than 2.78 eV above the valence-band top its energy is below zero, so it would form until it had pushed the Fermi level back."]}, "run_times": {"this_property": ["Our DFT code, r²SCAN single point (28 atoms, 45 k-points): 21 s on 4 vCPUs (AMD EPYC).", "Our DFT code, HSE06 single point with band energies (28 atoms, 36 k-points, bands at 2 k-points): 3.3 min on 16 vCPUs (Intel Xeon).", "Our DFT code, r²SCAN single point with band energies (28 atoms, 96 k-points, bands at 4 k-points): 22 s on 4 vCPUs (Intel Xeon).", "Our DFT code, r²SCAN DFPT Γ-point phonons, permittivity and Born charges with their ground state (28 atoms, 45 k-points): 39 min on 4 vCPUs (AMD EPYC 9R45).", "pydefect, finite-size charge corrections, 10 runs: 2 to 4 s each on 4 vCPUs, summing to 28 s.", "Its runs, timed or not, include those on the perfect crystal, and any on an element, but not those behind its hull of competing phases."]}}